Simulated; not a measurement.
{"formula": "Li3FeH7", "space_group": "Cm", "property": "band gap", "method": {"name": "HSE06, without phonons or spin–orbit coupling, but for the values that name the coupling", "program": "dft", "known_error": "In our tests on eight compounds of Cr, Fe, Co or Ni without moments, HSE06's gap was always wider than the measured one, by 0.5 to 2.3 eV, about as much as it lay above plain r²SCAN's."}, "notes": ["If this gap lies between the filled and the empty d levels of Fe, HSE06 may overstate it, since in pyrite it sets such levels over 1 eV farther apart than GW does (Zhang and Jiang, 2021, Front. Chem. 9, 747972).", "HSE06's band edges were sought on its k-mesh, at points where the ground state's bands lie at or near their edges, and where its own levels pointed to a narrower gap. So a place that symmetry doesn't fix is usually taken from those bands, and is only rough.", "Coordinates of k are in the reciprocal axes of the conventional cell.", "The remaining notes are on the crystal's structure and ground state.", "r²SCAN puts the magnetic metals Cr, Fe and Co too low in energy beside many of their compounds, so this crystal's energy above the hull may be too high."], "structure": {"cell": {"a": 6.607, "b": 6.784, "c": 4.647, "beta": 134.02}, "sites": [["Li", "2a", 0, 0, 0], ["Li", "4b", 0.0214, 0.271, 0.5045], ["Fe", "2a", 0.5148, 0, 0.9835], ["H", "2a", 0.2419, 0, 0.8907], ["H", "2a", 0.3301, 0, 0.5233], ["H", "2a", 0.699, 0, 0.4468], ["H", "4b", 0.2293, 0.3769, 0.0419], ["H", "4b", 0.4463, 0.2164, 0.9649]], "relaxed_in": "r²SCAN", "starting_structure": "a calculated one from the Alexandria database"}, "values": {"band_gap_eV": 4.41, "gap_type": "indirect, but nearly direct", "valence_top_at": "near k = (0, 0.34, 0.5)", "conduction_bottom_at": "zone-boundary point k = (1, 0, −0.5)", "least_direct_gap_eV": 4.44, "least_direct_gap_at": "zone-boundary point k = (1, 0, −0.5)", "band_gap_with_spin_orbit_eV": 4.39}, "ground_state": {"method": "r²SCAN", "program": "dft", "energy_above_hull_meV_per_atom": 44, "band_gap_eV": 2.57, "magnetic_order": "none"}, "notes_on_the_results": {"notes": ["The gap with spin–orbit coupling is HSE06's, less the 0.02 eV that the coupling takes from the gap in r²SCAN on this structure."]}, "run_times": {"this_property": ["HSE06 single point with band energies (11 atoms, 5×5×5 k-mesh, bands at 9 k-points): 15 s on 16 vCPUs (Intel Xeon).", "r²SCAN+SOC single point with band energies (11 atoms, 5×5×5 k-mesh, with a search for the band edges over many further k-points): 12 s on 16 vCPUs (Intel Xeon).", "Together these used 7.2 vCPU-minutes.", "Of these, the runs added for a study of the band edges with spin–orbit coupling (methods run: r²SCAN+SOC) used 3.2 vCPU-minutes.", "A calculation may also rest on runs that weren't added for it."]}}